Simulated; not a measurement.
{"material": "amorphous SiO₂/largely crystalline HfO₂ with an oxide layer of 75% W and 25% Y", "family": "dipole layers between amorphous silica and largely crystalline hafnia", "design": {"dopant": "Y", "codopant": "W", "share": 75}, "added_cations_1e14_per_cm2": {"W": 5.44, "Y": 1.81}, "method": "Learned potentials made this structure. NEP89 quenched the two films, and PET-MAD relaxed them, and then, with every mass set to 25 u, melted the middle of the stack at 5000 K, held it at 3200 K for 4.5 ps, cooled it to 1400 K in 9 ps and then to 100 K, and relaxed it. r²SCAN at 500 eV (PAW, Γ point, dipole correction) then relaxed it for up to 12 steps, towards 0.12 eV/Å. Atoms tagged 0 stayed where the potentials put them, and those tagged 2 moved as one body. The undoped stacks' and crystalline oxides' values were calculated beforehand in the DFT code, with the same PAW files. A threshold shift is the vacuum step of a blank, which is the same stack with a layer of HfO₂, less this stack's.", "check_against_measurements": "This method missed its check: for six elements, differences between mean shifts were 0.32 V off, where 0.25 was allowed and predicting no change gives 0.44. That supports a large change's direction, and not its size. The other quantities are unchecked. No measured shift was compared for W. Measured with Y alone, in other stacks: −0.14 V for 0.1 nm of its oxide, and −0.22 V for 0.7 nm (Zheng et al., IEEE Transactions on Electron Devices, 2022).", "limits": "There is no silicon channel, gate metal or fixed charge, and the layer was put at the interface by hand. The potentials have no explicit long-range electrostatics. PET-MAD's energies favour large dipoles more than r²SCAN's do, so it probably exaggerates differences between layers. The slab's free faces can set its gap. The melt's height is fixed by an assumed volume for each oxide, which the added thickness mostly repeats.", "note": "This is one small glass. Its step scatters from glass to glass by 0.6 to 1.2 V, depending on the layer, so only the mean of many is a prediction. A state's shares are as the DFT code divides it among the atoms, and another division would give other shares.", "zero_of_the_shifts": "The blank only adds HfO₂ to HfO₂, which should shift nothing, yet its vacuum step lies 0.26 ± 0.05 V from that of the stack with no layer, for an unknown cause. So the zero of these shifts is unsure by about that much, and those from the blank were mostly more negative than the measured ones. This layer's mean shift is negative from the blank and positive from the stack with no layer, so the calculation doesn't show which way it moves a threshold.", "threshold_shift_of_all_cells_V": {"mean": -0.235, "standard_error": 0.076, "cells": 127, "mean_from_the_stack_with_no_layer": 0.027}, "r2SCAN": {"vacuum_step_hafnia_less_silica_eV": -0.222, "slab_gap_eV": 2.686, "highest_filled_state_shares": {"O": 0.95, "Si": 0.0, "Hf": 0.05, "W": 0.0, "Y": 0.0}, "lowest_empty_state_shares": {"O": 0.4, "Si": 0.01, "Hf": 0.01, "W": 0.58, "Y": 0.0}, "threshold_shift_V": -1.143, "largest_force_left_eV_per_angstrom": 0.108, "dopants": {"W": {"effective_coordination_number": 3.93, "oxygen_bond_angstrom": 1.798, "share_of_its_oxygens_on_Si": 0.14, "share_of_its_oxygens_on_Hf": 0.27}, "Y": {"effective_coordination_number": 6.63, "oxygen_bond_angstrom": 2.334, "share_of_its_oxygens_on_Si": 0.0, "share_of_its_oxygens_on_Hf": 0.58}}, "Si_O_Si_bridges": 46, "oxygens_on_one_Si": 4, "O_O_bonds": 0}, "structure_from_the_learned_potentials": {"cell_angstrom": [10.5, 10.5, 31.0], "elements": "O O O O O Si Si O Si Si Si Si O O O O O O Si O O O Si O Si Si O Si Si O O O O O O Si O O O O Si O O O O Si Si Si O O O Si Si Si O O O O O O O Si O O O Si O O Si Si O O Hf O O O Hf Hf O O O O Hf O O Hf O O Hf O Hf O O O Hf O O O O O Hf Hf O O O O O O O Hf O O O O O O O Hf Hf Hf Hf O O O O O Hf O O Hf Hf O O Hf Hf O O Hf Hf O Hf Hf O O W O Y O W O O W O O O O O W O O W O O O O Y O O O O O O W", "tags": "00011101110100101100001110110011101000110001010010101100001001111000111112211211212111211122221112222112222221121112112221112222221211211211122111111111111111111111111111111", "positions_angstrom": [[0.65, 7.372, 8.944], [7.923, 1.244, 9.173], [8.606, 9.774, 6.16], [2.782, 2.862, 13.178], [2.572, 0.604, 11.609], [7.859, 6.752, 10.328], [7.054, 9.508, 6.603], [6.598, 7.166, 11.29], [8.197, 2.795, 9.464], [5.62, 6.042, 11.944], [3.577, 5.791, 7.535], [4.464, 9.934, 14.585], [9.646, 9.429, 8.468], [1.666, 3.479, 5.608], [9.004, 7.869, 10.466], [0.365, 2.667, 7.706], [0.547, 3.737, 12.256], [2.496, 5.415, 11.824], [6.63, 6.561, 7.338], [2.725, 1.775, 7.23], [2.504, 6.864, 6.936], [7.392, 6.573, 8.783], [3.356, 1.392, 12.813], [0.086, 1.208, 11.581], [7.636, 4.142, 11.74], [6.426, 0.661, 8.91], [5.777, 0.257, 10.371], [9.981, 2.704, 11.672], [10.016, 9.482, 6.9], [9.395, 3.806, 5.836], [9.635, 3.029, 10.134], [8.424, 5.372, 10.993], [5.384, 9.781, 13.185], [0.58, 0.2, 6.717], [7.469, 0.283, 12.411], [1.262, 1.297, 7.72], [8.175, 3.65, 8.148], [7.003, 2.709, 5.909], [7.027, 3.256, 10.514], [4.835, 5.386, 10.686], [0.353, 3.848, 6.56], [1.536, 0.612, 9.148], [5.041, 6.431, 7.627], [4.913, 1.618, 12.355], [3.737, 4.37, 6.789], [4.312, 6.91, 14.571], [5.783, 1.675, 6.218], [3.136, 2.977, 6.224], [8.633, 3.106, 12.532], [4.432, 2.27, 5.491], [3.297, 0.459, 14.134], [7.929, 3.869, 6.562], [3.301, 4.976, 10.43], [1.221, 0.348, 10.746], [6.676, 9.743, 8.176], [6.801, 7.912, 6.433], [5.627, 1.62, 7.853], [6.175, 0.134, 5.777], [4.629, 6.676, 13.023], [0.434, 5.36, 7.176], [0.163, 8.031, 6.483], [10.252, 8.509, 9.667], [0.653, 9.33, 10.73], [6.489, 4.837, 12.638], [3.91, 8.436, 14.848], [0.928, 6.899, 7.389], [2.892, 5.455, 8.967], [7.207, 5.324, 6.451], [5.863, 0.358, 11.996], [2.124, 3.834, 12.077], [2.816, 3.407, 10.621], [1.511, 8.989, 19.67], [10.288, 2.506, 20.188], [1.55, 0.143, 23.496], [10.294, 8.248, 25.506], [6.872, 3.958, 21.585], [4.578, 0.258, 17.956], [3.298, 1.559, 23.979], [0.232, 10.451, 17.347], [8.682, 8.944, 19.858], [6.799, 0.19, 25.451], [1.608, 1.952, 15.885], [10.296, 6.808, 23.982], [4.722, 9.208, 19.275], [6.729, 1.292, 21.823], [8.546, 5.151, 21.371], [5.046, 7.922, 23.692], [3.303, 9.224, 21.512], [1.532, 10.376, 21.352], [5.095, 3.668, 19.868], [5.047, 9.396, 25.081], [8.558, 5.394, 23.496], [3.297, 0.19, 25.452], [8.544, 7.92, 23.694], [3.327, 2.629, 20.188], [3.268, 1.306, 21.786], [6.976, 8.454, 17.439], [6.793, 8.248, 25.509], [5.046, 2.674, 23.689], [6.798, 5.439, 25.451], [5.047, 4.145, 25.08], [1.563, 5.099, 21.426], [8.253, 3.363, 16.572], [10.3, 5.439, 25.456], [3.297, 5.441, 25.454], [3.298, 8.25, 25.507], [8.558, 0.142, 23.496], [1.549, 5.393, 23.497], [10.299, 0.188, 25.454], [10.311, 7.778, 20.215], [10.36, 1.272, 21.839], [8.547, 2.671, 23.694], [3.362, 4.059, 21.664], [7.368, 8.447, 14.674], [1.203, 8.237, 15.806], [1.546, 7.921, 23.696], [8.822, 6.313, 19.705], [3.236, 7.703, 20.106], [3.295, 6.81, 23.981], [6.794, 6.81, 23.982], [1.547, 9.395, 25.082], [10.416, 7.708, 18.074], [10.24, 3.993, 21.598], [0.172, 2.603, 18.054], [5.052, 0.147, 23.496], [10.299, 2.998, 25.503], [8.547, 9.394, 25.081], [6.795, 3.0, 25.505], [1.55, 2.671, 23.692], [1.549, 4.144, 25.081], [8.528, 10.303, 21.349], [3.299, 2.999, 25.506], [6.858, 6.485, 21.747], [5.1, 5.179, 21.345], [6.796, 1.561, 23.98], [10.261, 6.525, 21.872], [1.462, 1.157, 19.79], [8.55, 4.145, 25.081], [5.018, 10.35, 21.387], [6.672, 9.276, 21.363], [6.818, 2.51, 20.169], [10.298, 1.558, 23.98], [5.048, 5.395, 23.495], [3.291, 6.563, 21.853], [7.102, 6.992, 16.454], [8.136, 0.684, 15.302], [9.207, 5.026, 17.832], [5.049, 1.162, 19.838], [1.156, 8.832, 17.408], [5.619, 6.481, 15.435], [6.383, 1.607, 17.784], [1.472, 1.448, 17.494], [3.261, 1.938, 18.096], [9.687, 9.49, 13.644], [1.547, 6.458, 19.964], [8.544, 3.737, 19.62], [8.74, 6.47, 16.046], [2.448, 5.874, 16.902], [10.36, 9.254, 21.671], [3.092, 5.983, 15.152], [7.159, 2.042, 16.199], [2.728, 7.455, 17.838], [2.676, 10.147, 17.455], [1.581, 3.666, 19.956], [8.546, 1.256, 19.962], [6.824, 7.744, 19.724], [6.958, 5.837, 17.794], [4.9, 6.551, 19.857], [5.172, 10.447, 15.957], [0.81, 5.243, 16.993], [3.429, 4.747, 17.701], [6.004, 2.683, 15.13], [8.083, 9.896, 13.971]]}, "structure_after_r2SCAN": {"cell_angstrom": [10.5, 10.5, 31.0], "elements": "O O O O O Si Si O Si Si Si Si O O O O O O Si O O O Si O Si Si O Si Si O O O O O O Si O O O O Si O O O O Si Si Si O O O Si Si Si O O O O O O O Si O O O Si O O Si Si O O Hf O O O Hf Hf O O O O Hf O O Hf O O Hf O Hf O O O Hf O O O O O Hf Hf O O O O O O O Hf O O O O O O O Hf Hf Hf Hf O O O O O Hf O O Hf Hf O O Hf Hf O O Hf Hf O Hf Hf O O W O Y O W O O W O O O O O W O O W O O O O Y O O O O O O W", "tags": "00011101110100101100001110110011101000110001010010101100001001111000111112211211212111211122221112222112222221121112112221112222221211211211122111111111111111111111111111111", "positions_angstrom": [[0.65, 7.372, 8.944], [7.923, 1.244, 9.173], [8.606, 9.774, 6.16], [2.814, 2.878, 13.155], [2.605, 0.627, 11.581], [7.89, 6.766, 10.312], [7.054, 9.508, 6.603], [6.626, 7.198, 11.242], [8.202, 2.795, 9.465], [5.643, 6.071, 11.867], [3.577, 5.791, 7.535], [4.553, 9.947, 14.49], [9.646, 9.429, 8.468], [1.666, 3.479, 5.608], [9.025, 7.887, 10.465], [0.365, 2.667, 7.706], [0.584, 3.768, 12.207], [2.56, 5.41, 11.792], [6.63, 6.561, 7.338], [2.725, 1.775, 7.23], [2.504, 6.864, 6.936], [7.392, 6.573, 8.783], [3.4, 1.418, 12.776], [0.117, 1.236, 11.568], [7.66, 4.171, 11.734], [6.426, 0.661, 8.91], [5.742, 0.258, 10.333], [10.006, 2.729, 11.66], [10.016, 9.482, 6.9], [9.395, 3.806, 5.836], [9.644, 3.029, 10.121], [8.451, 5.386, 10.966], [5.47, 9.807, 13.098], [0.58, 0.2, 6.717], [7.525, 0.359, 12.272], [1.262, 1.297, 7.72], [8.175, 3.65, 8.148], [7.003, 2.709, 5.909], [7.047, 3.265, 10.522], [4.892, 5.368, 10.611], [0.353, 3.848, 6.56], [1.536, 0.612, 9.148], [5.041, 6.431, 7.627], [4.953, 1.659, 12.31], [3.737, 4.37, 6.789], [4.363, 6.938, 14.427], [5.783, 1.675, 6.218], [3.136, 2.977, 6.224], [8.668, 3.149, 12.524], [4.432, 2.27, 5.491], [3.368, 0.456, 14.068], [7.929, 3.869, 6.562], [3.353, 4.957, 10.406], [1.242, 0.361, 10.749], [6.676, 9.743, 8.176], [6.801, 7.912, 6.433], [5.627, 1.62, 7.853], [6.175, 0.134, 5.777], [4.615, 6.77, 12.858], [0.434, 5.36, 7.176], [0.163, 8.031, 6.483], [10.271, 8.523, 9.669], [0.679, 9.34, 10.728], [6.505, 4.887, 12.604], [4.006, 8.459, 14.777], [0.928, 6.899, 7.389], [2.892, 5.455, 8.967], [7.207, 5.324, 6.451], [5.904, 0.407, 11.939], [2.162, 3.842, 12.05], [2.862, 3.394, 10.599], [1.557, 8.943, 19.4], [10.307, 2.453, 19.943], [1.581, 0.075, 23.242], [10.326, 8.18, 25.252], [6.904, 3.902, 21.337], [4.604, 0.239, 17.773], [3.329, 1.492, 23.726], [0.284, 10.402, 17.093], [8.728, 8.897, 19.62], [6.83, 0.122, 25.197], [1.607, 1.906, 15.648], [10.327, 6.74, 23.729], [4.778, 9.159, 19.022], [6.759, 1.231, 21.566], [8.573, 5.099, 21.121], [5.077, 7.855, 23.439], [3.339, 9.167, 21.259], [1.571, 10.324, 21.103], [5.116, 3.629, 19.628], [5.078, 9.328, 24.827], [8.589, 5.326, 23.243], [3.328, 0.122, 25.199], [8.575, 7.852, 23.441], [3.352, 2.59, 19.96], [3.285, 1.248, 21.539], [7.127, 8.458, 17.188], [6.824, 8.181, 25.255], [5.078, 2.606, 23.435], [6.829, 5.371, 25.198], [5.078, 4.077, 24.826], [1.584, 5.046, 21.176], [8.211, 3.401, 16.34], [10.331, 5.371, 25.202], [3.328, 5.373, 25.2], [3.329, 8.182, 25.253], [8.589, 0.075, 23.243], [1.58, 5.325, 23.243], [10.33, 0.12, 25.2], [10.352, 7.729, 19.972], [10.387, 1.207, 21.576], [8.578, 2.603, 23.44], [3.384, 4.006, 21.42], [7.497, 8.458, 14.452], [1.302, 8.168, 15.593], [1.577, 7.853, 23.442], [8.874, 6.269, 19.451], [3.282, 7.648, 19.863], [3.326, 6.742, 23.728], [6.826, 6.742, 23.729], [1.578, 9.328, 24.828], [10.472, 7.669, 17.824], [10.262, 3.93, 21.346], [0.189, 2.562, 17.808], [5.083, 0.079, 23.242], [10.33, 2.931, 25.25], [8.578, 9.326, 24.828], [6.826, 2.932, 25.252], [1.581, 2.603, 23.438], [1.58, 4.077, 24.827], [8.565, 10.254, 21.101], [3.33, 2.931, 25.252], [6.896, 6.429, 21.479], [5.131, 5.128, 21.098], [6.827, 1.493, 23.727], [10.294, 6.463, 21.614], [1.485, 1.105, 19.525], [8.582, 4.077, 24.827], [5.056, 10.288, 21.159], [6.71, 9.219, 21.108], [6.845, 2.467, 19.924], [10.33, 1.49, 23.726], [5.079, 5.328, 23.241], [3.322, 6.502, 21.593], [7.208, 6.988, 16.217], [8.133, 0.727, 15.152], [9.261, 4.998, 17.608], [5.045, 1.123, 19.62], [1.221, 8.794, 17.187], [5.715, 6.493, 15.193], [6.386, 1.669, 17.628], [1.496, 1.413, 17.265], [3.277, 1.916, 17.85], [9.799, 9.645, 13.527], [1.584, 6.407, 19.709], [8.566, 3.692, 19.368], [8.836, 6.44, 15.818], [2.494, 5.832, 16.693], [10.413, 9.192, 21.424], [3.158, 5.978, 14.953], [7.109, 2.08, 16.017], [2.794, 7.406, 17.62], [2.738, 10.115, 17.208], [1.606, 3.62, 19.707], [8.57, 1.206, 19.711], [6.869, 7.695, 19.472], [7.005, 5.85, 17.566], [4.937, 6.505, 19.611], [5.321, 10.492, 15.808], [0.861, 5.189, 16.746], [3.485, 4.701, 17.468], [5.931, 2.715, 14.966], [8.166, 9.954, 13.818]]}, "run_times": ["melt and quench of 2 cells with the learned potential PET-MAD, 64 runs (173 atoms): 2,105 to 6,368 s each on 4 vCPUs (AMD EPYC, Intel Xeon).", "r²SCAN relaxation, 128 runs (173 atoms): 142 to 796 s each on 16 vCPUs (AMD EPYC, Intel Xeon).", "HSE06 single point, 4 runs (173 atoms): 520 to 941 s each on 16 vCPUs (AMD EPYC, Intel Xeon)."]}